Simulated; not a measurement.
{"formula": "VO3", "space_group": "C2/m", "property": "lattice thermal conductivity", "of": {"temperature_K": 600}, "method": {"name": "the phonons' Boltzmann equation by relaxation times, with three-phonon and isotope scattering but none by spins, and wave-like tunnelling between branches, on forces from r²SCAN+rVV10", "program": "The DFT code and phono3py 4.13, with our own scripts for the force constants", "known_error": "In our tests near 300 K, some in PBEsol, crystals that were too anharmonic for this method or had imaginary modes came out at 0.3 to 4 times the measured value."}, "notes": ["An element's sites are numbered in the order in which the structure lists them.", "Wavevectors q are in the reciprocal axes of the conventional cell.", "The remaining notes are on the crystal's structure and ground state.", "Where the moments lie on non-metals, the gap in r²SCAN+rVV10 can be far narrower than a hybrid functional's.", "r²SCAN+rVV10 can choose the wrong magnetic order, or give one to a crystal that really has none."], "caution": "Some of these results are doubtful; see the notes after them.", "structure": {"cell": {"a": 11.617, "b": 3.59, "c": 10.472, "beta": 94.16}, "sites": [["V", "4i", 0.0751, 0, 0.1486], ["V", "4i", 0.2161, 0, 0.8491], ["O", "4i", 0.0728, 0, 0.2972], ["O", "4i", 0.0744, 0, 0.9096], ["O", "4i", 0.1948, 0, 0.7008], ["O", "4i", 0.2468, 0, 0.1103], ["O", "4i", 0.3879, 0, 0.8819], ["O", "4i", 0.4518, 0, 0.4746]], "relaxed_in": "r²SCAN+rVV10", "starting_structure": "a calculated one from the Alexandria database"}, "values": {"conductivity_W_per_m_K": null}, "ground_state": {"method": "r²SCAN+rVV10", "program": "dft", "energy_above_hull_meV_per_atom": 43, "magnetic_order": "antiferromagnetic"}, "notes_on_the_results": {"notes": ["The conductivity isn't settled, since the fitted force constants give imaginary phonons, among them one of 12i cm⁻¹ at q = (0, 0, 1/2) (in the Brillouin zone of C2/m), moving the atoms mostly along b, with 56% of its kinetic energy on V (29% on V2 and 28% on V1) and 44% on O, so the crystal may be unstable at 0 K in this method, though the error from the fit or the k-points can be as large in a soft mode.", "With the imaginary modes simply left out, phono3py gives 1.6 W/(m K) at 600 K, as a mean over directions, with principal values from 0.45 to 2.6. That is by relaxation times and tunnelling, and without four-phonon scattering. It may be far off, and counts as no value. In our test in DFT, five real crystals with modes of up to 110i cm⁻¹ came out at 0.3 to 1.9 times their measured conductivities.", "The forces are those of the antiferromagnetic state that was calculated, at 0 K. Its spins then have less symmetry than the crystal, so the fit averages the force constants over their domains, and misses the harmonic forces by 3.4%. Heat that the spins carry is left out, and so is their scattering of phonons. That scattering would lower the lattice's part, above all where the spins are disordered. In our test at 300 K, MnF₂, MnO and MnTe, and NiO and Fe₂O₃ with a U, came out at 0.7 to 1.4 times their measured conductivities, but Cr₂O₃ at 3.4 times.", "In its harmonic spectrum, by frozen waves, a mode at Γ or on the zone's boundary is too soft, beside the calculation's noise, to be sure of its frequency or that it's real.", "The remaining notes are on the crystal's structure and ground state.", "Learned potentials relaxed some other structures of this formula and put them higher, and DFT didn't calculate them, so one may still be lower."]}, "run_times": {"this_property": ["Drawing of randomly displaced supercells: 3 s on 4 vCPUs (Intel Xeon).", "r²SCAN+rVV10 single point, 48 runs (spin-polarised): from 2.4 min (96 atoms, 16 k-points) to 14 min (160 atoms, 18 k-points) on 16 vCPUs (AMD EPYC), summing to 5.8 h.", "r²SCAN+rVV10 single point, 2 runs (160 atoms, 40 k-points, spin-polarised): 11 to 14 min each on 32 vCPUs (AMD EPYC).", "PBEsol+U single point, 2 runs (32 atoms, spin-polarised): 13 s (24 k-points) and 59 s (96 k-points) on 16 vCPUs (AMD EPYC).", "PBEsol+U relaxation, 3 runs (32 atoms, spin-polarised): from 24 s (40 k-points, 2 steps) to 84 s (48 k-points, 11 steps) on 16 vCPUs (AMD EPYC), summing to 2.8 min.", "PBEsol+U single point with band energies, 2 runs (32 atoms, 90 k-points, spin-polarised): 65 s (bands at 51 k-points) and 1.7 min (bands at 174 k-points) on 16 vCPUs (AMD EPYC).", "phono3py, harmonic phonons, after a fit of force constants to given forces (16 atoms, 390 q-points): 1.7 min on 16 vCPUs (AMD EPYC).", "phono3py, phonon Boltzmann transport by relaxation times with three-phonon scattering, after a fit of force constants to given forces (16 atoms, 390 q-points): 3.3 min on 16 vCPUs (AMD EPYC).", "Together these used 109 vCPU-hours."]}}